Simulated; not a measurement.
{"formula": "C18H12F4MnN2O6", "space_group": "P-1", "property": "band gap", "method": {"name": "HSE06, without phonons or spin–orbit coupling", "program": "dft", "known_error": "We have no test on such magnets, and in our tests on 44 magnetic insulators of 3d metals HSE06 missed the measured gap by 0.7 eV on average."}, "notes": ["The least direct gap is taken within one spin.", "Excitations within a partly filled d shell can absorb light far below this gap.", "Coordinates of k are in the reciprocal axes of the conventional cell.", "The remaining notes are on the crystal's structure and ground state.", "r²SCAN+rVV10 can choose the wrong magnetic order, or give one to a crystal that really has none."], "caution": "The crystal's structure or ground state is in some doubt; see the notes after the results.", "values": {"band_gap_eV": 2.83, "gap_type": "indirect", "valence_top_at": "zone-boundary point k = (0.5, 0.5, 0)", "conduction_bottom_at": "zone-boundary point k = (0, 0.5, −0.5)", "least_direct_gap_eV": 2.87, "least_direct_gap_at": "zone-boundary point k = (0, 0.5, −0.5)"}, "structure": {"cell": {"a": 6.893, "b": 7.869, "c": 8.135, "alpha": 93.4, "beta": 109.57, "gamma": 87.85}, "sites": [["N", "2i", 0.0023, 0.1905, 0.8024], ["H", "2i", 0.128, 0.7692, 0.6283], ["H", "2i", 0.1245, 0.3757, 0.9958], ["H", "2i", 0.1276, 0.5972, 0.8002], ["H", "2i", 0.1264, 0.9723, 0.412], ["H", "2i", 0.3428, 0.868, 0.9012], ["H", "2i", 0.3866, 0.9336, 0.0928], ["Mn", "1a", 0, 0, 0], ["C", "2i", 0.0009, 0.436, 0.5632], ["C", "2i", 0.0695, 0.7289, 0.4917], ["C", "2i", 0.0677, 0.8454, 0.3702], ["C", "2i", 0.0703, 0.3484, 0.8561], ["C", "2i", 0.0717, 0.4731, 0.7437], ["C", "2i", 0.3676, 0.1977, 0.267], ["C", "2i", 0.4343, 0.3548, 0.3871], ["C", "2i", 0.4616, 0.3518, 0.5635], ["C", "2i", 0.4738, 0.5056, 0.3254], ["O", "2i", 0.1779, 0.1673, 0.2147], ["O", "2i", 0.285, 0.8703, 0.9959], ["O", "2i", 0.5049, 0.1115, 0.2307], ["F", "2i", 0.4258, 0.2083, 0.6282], ["F", "2i", 0.4511, 0.5137, 0.1561]], "relaxed_in": "r²SCAN+rVV10", "starting_structure": "a measured one from the Crystallography Open Database"}, "ground_state": {"method": "r²SCAN+rVV10", "program": "dft", "energy_above_hull_meV_per_atom": 283, "band_gap_eV": 1.26, "magnetic_order": "ferromagnetic", "kind_of_order_is_decided_in_this_method": false}, "notes_on_the_results": {"notes": ["Both edges belong to the majority spin.", "The remaining notes are on the crystal's structure and ground state.", "Its volume ends 10% smaller than in the measured structure from which it began. The calculation leaves out thermal and zero-point expansion.", "The magnetic order is undecided, since the lowest states are too close to rank with confidence."]}, "run_times": {"this_property": ["HSE06 single point with band energies (43 atoms, 3×3×3 k-mesh, bands at 9 k-points, spin-polarised): 1.9 min on 16 vCPUs (AMD EPYC)."]}}